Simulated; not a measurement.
{"material": "Bi(0001) on ZnO(10−10) (wurtzite structure)", "family": "metal films on oxides and halides", "design": {"metal": "Bi(0001)", "substrate": "ZnO(10-10)"}, "interface": "Bi(0001) on ZnO(10−10) (wurtzite structure)", "metal_structure": "α-arsenic", "model": "A clean film on a clean face, at 0 K. It is strained to a common cell with at least six of its atoms to a layer, and never to a smaller one or a multiple of that, even where the two lattices match, so it usually meets the face at many different sites. The work of adhesion is the work to part them, or twice the metal's surface energy if that is less. The contact angle follows from it by the Young–Dupré equation.", "method": "r²SCAN+rVV10 with PAW at 450 eV, in the DFT code. The learned potential PET-MAD searched for the face's reconstruction and the film's placing, and DFT relaxed the lowest that it found, with the ceramic's lower half held and the film's outer layers rigid. There is no dipole correction. The metal's surface energy is for the film's own strain, by r²SCAN+rVV10, with its own PAW datasets and a smooth cutoff centred on 330 eV. The crystal was strained in the plane as the film is, and its planes' spacing was relaxed. A slab of eight such planes, with one cell in the plane and so no room to reconstruct, was relaxed along its normal, and counted from that crystal. Left free, its planes had moved sideways by under 0.5 Å. With no strain that method gives 0.31 J/m², against 0.31 at 450 eV in the DFT code. Each material's crystal, the ceramic's surface energy and an insulator's band edges were calculated once beforehand, and aren't among this design's timed runs. The crystals and edges are from the DFT code, and a surface energy whose method isn't given above is from the DFT code.", "check_against_measurements": {"summary": "The work of adhesion was compared with published wetting, mostly read at second hand (Harding 1970, Ogino 1973, Li 1992, Gladkikh 2015, and others). Nearly all is of liquid drops, whose works were divided by 0.78, the median ratio of the liquids' measured tensions to the calculated surface energies. On 46 pairs, changes were 0.73 J/m² off, against 0.84 for predicting none, but changes of substrate alone were no better than predicting none, and Fe, Co and Ni on silica came out about 1 J/m² too low. So the least change is supported only for a change of metal. A single contact angle, fitted to all pairs, does better, at 0.60. Pairs that reacted in the laboratory were left out, though some are allowed here, such as Ti on MgO. The angle was not scored, and the height and the barrier are unchecked. Three pairs that were found later, on Y₂O₃ and BaTiO₃, were missed by 0.4 to 0.6 J/m², and leave those figures nearly as they are. Only 16 of the listed crystals were compared, so the rest are unchecked, as are films of Sb, Bi and compounds.", "properties": {"work of adhesion": {"bar": "missed, with an error in a change of 0.73 J/m² where at most 0.45 was allowed, and 73% of signs right where 80% were needed", "least_change_taken_as_resolved": "0.8 J/m²"}}, "failed": {"a work of adhesion's change between two substrates": "an error in a change of 0.68 J/m², against a bar of 0.45 and 0.60 for predicting no change"}}, "warnings": ["A barrier below about 1 eV may be no barrier at all, since r²SCAN's Fermi level stops near its own conduction edge, which lies up to 0.8 eV below HSE06's.", "There is no spin–orbit coupling, which weakens the bonds of metallic bismuth, and lowers the conduction edge of a compound of lead or bismuth."], "caution": "Some of these results are doubtful; see the notes after them.", "work_of_adhesion_J_per_m2": 0.57, "work_to_part_J_per_m2": 0.57, "work_to_part_before_sides_relax_J_per_m2": 0.67, "work_to_part_by_PET_MAD_J_per_m2": 0.33, "given_back_as_sides_relax_J_per_m2": {"film": 0.01, "ceramic": 0.08}, "contact_angle_degrees": 55, "metal_surface_energy_J_per_m2": 0.36, "ceramic_surface_energy_mean_of_both_faces_J_per_m2": 1.3, "first_layer_above_highest_ceramic_atom_angstrom": 2.48, "first_layer_to_nearest_ceramic_atom": {"Bi–Zn": {"least_angstrom": 2.81, "mean_angstrom": 3.08, "film_atoms": 7, "film_atoms_near_the_least": 4, "near_means_within_angstrom": 0.35}, "Bi–O": {"least_angstrom": 2.57, "mean_angstrom": 3.09, "film_atoms": 7, "film_atoms_near_the_least": 3, "near_means_within_angstrom": 0.35}}, "in_the_top_angstrom_of_a_cell_of_the_bare_face": "2 O and 2 Zn", "area_angstrom2": 134.1, "film_principal_strains": [0.0666, 0.0145], "angle_as_laid_between_film_shortest_in_plane_bond_and_face_shortest_repeat_degrees": 9.2, "k_mesh": [3, 2, 1], "electron_barrier_with_HSE06_edges_eV": 0.35, "ceramic_HSE06_gap_on_its_mesh_eV": 2.56, "barrier_range_over_the_middle_atoms_eV": 0.48, "barrier_definition": "The bulk's HSE06 conduction edge, lined up on the electrostatic potential at the slab's middle atoms, less the slab's r²SCAN+rVV10 Fermi level. The range is the span of those atoms' line-ups. That span is between single sites of a thin, relaxed slab, and isn't the mean's error. In 173 test designs the innermost atoms alone moved the mean by at most about 0.25 eV.", "bulk_HSE06_and_r2SCAN_edges_seconds_on_16_CPUs": 14, "crystals": ["Bi is indexed in R-3m, with a = 4.521 Å, c = 12.034 Å, as DFT relaxed it. It started from the Crystallography Open Database's entry 9009658, which PET-MAD relaxed first."], "structure_relaxed_by_PET_MAD": {"cell_angstrom": [[6.45, 5.195, 0.0], [-12.901, 10.391, 0.0], [0.0, 0.0, 29.559]], "elements": ["Zn", "Zn", "Zn", "Zn", "Zn", "Zn", "Zn", "Zn", "O", "O", "O", "O", "O", "O", "O", "O", "Zn", "Zn", "Zn", "Zn", "Zn", "Zn", "Zn", "Zn", "O", "O", "O", "O", "O", "O", "O", "O", "Zn", "Zn", "Zn", "Zn", "Zn", "Zn", "Zn", "Zn", "O", "O", "O", "O", "O", "O", "O", "O", "Zn", "Zn", "Zn", "Zn", "Zn", "Zn", "Zn", "Zn", "O", "O", "O", "O", "O", "O", "O", "O", "Zn", "Zn", "Zn", "Zn", "Zn", "Zn", "Zn", "Zn", "O", "O", "O", "O", "O", "O", "O", "O", "Zn", "Zn", "Zn", "Zn", "Zn", "Zn", "Zn", "Zn", "O", "O", "O", "O", "O", "O", "O", "O", "Bi", "Bi", "Bi", "Bi", "Bi", "Bi", "Bi", "Bi", "Bi", "Bi", "Bi", "Bi", "Bi", "Bi", "Bi", "Bi", "Bi", "Bi", "Bi", "Bi", "Bi", "Bi", "Bi", "Bi", "Bi", "Bi", "Bi", "Bi", "Bi", "Bi", "Bi", "Bi", "Bi", "Bi", "Bi", "Bi", "Bi", "Bi", "Bi", "Bi", "Bi", "Bi"], "positions_angstrom": [[-6.453, 10.558, 5.77], [-3.228, 5.362, 5.77], [-3.228, 10.558, 5.77], [-0.003, 5.362, 5.77], [-6.453, 5.362, 5.77], [-9.678, 10.558, 5.77], [3.222, 5.362, 5.77], [-0.003, 0.166, 5.77], [-6.45, 12.377, 5.5], [-3.225, 7.181, 5.5], [-3.225, 12.377, 5.5], [0.0, 7.181, 5.5], [-6.45, 7.181, 5.5], [-9.675, 12.377, 5.5], [3.226, 7.181, 5.5], [0.0, 1.986, 5.5], [-8.062, 12.974, 6.318], [-4.837, 7.779, 6.318], [-4.837, 12.974, 6.318], [-1.612, 7.779, 6.318], [-8.062, 7.779, 6.318], [1.614, 2.583, 6.318], [1.614, 7.779, 6.318], [-1.612, 2.583, 6.318], [4.835, 4.55, 6.381], [-4.84, 9.746, 6.381], [-11.291, 9.746, 6.381], [-1.615, 9.746, 6.381], [-8.066, 9.746, 6.381], [1.61, 4.55, 6.381], [-4.84, 4.55, 6.381], [-1.615, 4.55, 6.381], [-8.063, 10.393, 8.28], [-4.838, 5.197, 8.28], [-4.838, 10.393, 8.28], [-1.613, 5.197, 8.28], [-1.613, 10.393, 8.28], [-11.288, 10.393, 8.28], [1.612, 5.197, 8.28], [4.838, 5.197, 8.28], [-8.063, 12.364, 8.28], [-4.838, 7.169, 8.28], [-4.838, 12.364, 8.28], [-1.613, 7.169, 8.28], [-8.063, 7.169, 8.28], [1.612, 1.973, 8.28], [1.612, 7.169, 8.28], [-1.613, 1.973, 8.28], [-6.437, 12.994, 9.142], [-3.22, 7.823, 9.132], [-9.673, 7.779, 9.184], [-0.007, 7.812, 9.164], [-6.455, 7.812, 9.129], [3.222, 2.607, 9.13], [-3.231, 2.622, 9.14], [-0.004, 2.608, 9.147], [-6.458, 14.971, 9.224], [-3.233, 9.795, 9.215], [-9.682, 9.762, 9.183], [-0.0, 9.777, 9.184], [-6.452, 9.786, 9.202], [3.232, 4.576, 9.227], [-3.215, 4.583, 9.203], [0.007, 4.577, 9.216], [-6.476, 10.363, 11.119], [-3.199, 5.243, 11.123], [-3.218, 10.409, 11.141], [0.002, 5.253, 11.116], [-0.003, 10.424, 11.102], [-9.694, 10.339, 11.086], [3.209, 5.219, 11.123], [-6.427, 15.568, 11.129], [-6.446, 12.354, 11.06], [-3.187, 7.207, 11.037], [-3.227, 12.388, 11.111], [0.002, 7.212, 11.093], [-6.443, 7.206, 11.03], [-9.721, 12.338, 11.061], [3.237, 7.171, 11.067], [-0.018, 1.949, 11.085], [-8.083, 13.064, 11.674], [-4.817, 7.941, 11.691], [-4.849, 13.046, 11.938], [-1.604, 7.958, 11.899], [-8.044, 7.888, 11.902], [1.587, 2.755, 11.75], [1.622, 7.969, 11.804], [-1.622, 2.78, 11.743], [4.832, 4.544, 12.041], [-4.849, 9.793, 12.033], [-11.296, 9.748, 12.022], [-1.6, 9.841, 11.98], [-8.091, 9.785, 11.986], [1.613, 4.608, 12.008], [-4.824, 4.655, 11.924], [-1.589, 4.621, 12.015], [2.0, 8.349, 14.602], [6.614, 9.132, 14.458], [-0.826, 12.14, 14.513], [3.95, 12.842, 14.588], [-3.512, 15.732, 14.358], [1.186, 16.515, 14.331], [-8.124, 15.061, 14.504], [1.716, 11.119, 15.941], [6.38, 11.784, 16.092], [-0.99, 14.872, 15.927], [-2.87, 10.376, 15.992], [-3.837, 18.419, 15.934], [-5.566, 14.033, 15.929], [4.531, 7.45, 16.03], [4.364, 10.065, 18.434], [2.521, 5.612, 18.434], [1.599, 13.776, 18.434], [-0.244, 9.323, 18.434], [-1.165, 17.488, 18.434], [-3.008, 13.034, 18.434], [-5.773, 16.745, 18.434], [2.214, 8.334, 20.047], [6.821, 9.076, 20.047], [-0.551, 12.045, 20.047], [4.056, 12.787, 20.047], [-3.315, 15.756, 20.047], [1.292, 16.498, 20.047], [-7.923, 15.014, 20.047], [1.906, 11.055, 22.446], [6.514, 11.797, 22.446], [-0.858, 14.766, 22.446], [-2.701, 10.313, 22.446], [-3.622, 18.477, 22.446], [-5.465, 14.024, 22.446], [4.671, 7.344, 22.446], [4.364, 10.065, 24.058], [2.521, 5.612, 24.058], [1.599, 13.776, 24.058], [-0.244, 9.323, 24.058], [-1.165, 17.488, 24.058], [-3.008, 13.034, 24.058], [-5.773, 16.745, 24.058]]}, "structure_relaxed_by_DFT": {"cell_angstrom": [[6.45, 5.195, 0.0], [-12.901, 10.391, 0.0], [0.0, 0.0, 29.559]], "elements": ["Zn", "Zn", "Zn", "Zn", "Zn", "Zn", "Zn", "Zn", "O", "O", "O", "O", "O", "O", "O", "O", "Zn", "Zn", "Zn", "Zn", "Zn", "Zn", "Zn", "Zn", "O", "O", "O", "O", "O", "O", "O", "O", "Zn", "Zn", "Zn", "Zn", "Zn", "Zn", "Zn", "Zn", "O", "O", "O", "O", "O", "O", "O", "O", "Zn", "Zn", "Zn", "Zn", "Zn", "Zn", "Zn", "Zn", "O", "O", "O", "O", "O", "O", "O", "O", "Zn", "Zn", "Zn", "Zn", "Zn", "Zn", "Zn", "Zn", "O", "O", "O", "O", "O", "O", "O", "O", "Zn", "Zn", "Zn", "Zn", "Zn", "Zn", "Zn", "Zn", "O", "O", "O", "O", "O", "O", "O", "O", "Bi", "Bi", "Bi", "Bi", "Bi", "Bi", "Bi", "Bi", "Bi", "Bi", "Bi", "Bi", "Bi", "Bi", "Bi", "Bi", "Bi", "Bi", "Bi", "Bi", "Bi", "Bi", "Bi", "Bi", "Bi", "Bi", "Bi", "Bi", "Bi", "Bi", "Bi", "Bi", "Bi", "Bi", "Bi", "Bi", "Bi", "Bi", "Bi", "Bi", "Bi", "Bi"], "positions_angstrom": [[-6.453, 10.558, 5.77], [-3.228, 5.362, 5.77], [-3.228, 10.558, 5.77], [-0.003, 5.362, 5.77], [-6.453, 5.362, 5.77], [-9.678, 10.558, 5.77], [3.222, 5.362, 5.77], [-0.003, 0.166, 5.77], [-6.45, 12.377, 5.5], [-3.225, 7.181, 5.5], [-3.225, 12.377, 5.5], [0.0, 7.181, 5.5], [-6.45, 7.181, 5.5], [-9.675, 12.377, 5.5], [3.226, 7.181, 5.5], [0.0, 1.986, 5.5], [-8.062, 12.974, 6.318], [-4.837, 7.779, 6.318], [-4.837, 12.974, 6.318], [-1.612, 7.779, 6.318], [-8.062, 7.779, 6.318], [1.614, 2.583, 6.318], [1.614, 7.779, 6.318], [-1.612, 2.583, 6.318], [4.835, 4.55, 6.381], [-4.84, 9.746, 6.381], [-11.291, 9.746, 6.381], [-1.615, 9.746, 6.381], [-8.066, 9.746, 6.381], [1.61, 4.55, 6.381], [-4.84, 4.55, 6.381], [-1.615, 4.55, 6.381], [-8.063, 10.393, 8.28], [-4.838, 5.197, 8.28], [-4.838, 10.393, 8.28], [-1.613, 5.197, 8.28], [-1.613, 10.393, 8.28], [-11.288, 10.393, 8.28], [1.612, 5.197, 8.28], [4.838, 5.197, 8.28], [-8.063, 12.364, 8.28], [-4.838, 7.169, 8.28], [-4.838, 12.364, 8.28], [-1.613, 7.169, 8.28], [-8.063, 7.169, 8.28], [1.612, 1.973, 8.28], [1.612, 7.169, 8.28], [-1.613, 1.973, 8.28], [-6.434, 12.988, 9.154], [-3.218, 7.824, 9.14], [-9.672, 7.768, 9.199], [-0.004, 7.804, 9.182], [-6.455, 7.809, 9.139], [3.221, 2.604, 9.137], [-3.234, 2.616, 9.155], [-0.004, 2.606, 9.156], [-6.453, 14.962, 9.192], [-3.233, 9.795, 9.201], [-9.681, 9.751, 9.163], [-0.003, 9.768, 9.16], [-6.452, 9.781, 9.185], [3.228, 4.571, 9.198], [-3.216, 4.576, 9.177], [0.005, 4.575, 9.203], [-6.471, 10.336, 11.125], [-3.197, 5.234, 11.11], [-3.232, 10.39, 11.157], [0.009, 5.253, 11.122], [-0.017, 10.412, 11.088], [-9.704, 10.311, 11.078], [3.215, 5.222, 11.109], [-6.427, 15.553, 11.116], [-6.442, 12.323, 11.047], [-3.184, 7.197, 11.022], [-3.228, 12.37, 11.107], [0.017, 7.212, 11.095], [-6.453, 7.195, 11.021], [-9.728, 12.31, 11.046], [3.232, 7.176, 11.063], [-0.014, 1.938, 11.073], [-8.084, 13.045, 11.64], [-4.818, 7.898, 11.711], [-4.853, 13.019, 11.949], [-1.602, 7.934, 11.904], [-8.047, 7.871, 11.917], [1.593, 2.74, 11.754], [1.629, 7.966, 11.873], [-1.616, 2.777, 11.733], [4.83, 4.52, 11.945], [-4.853, 9.749, 12.017], [-11.3, 9.715, 11.992], [-1.602, 9.818, 11.964], [-8.097, 9.766, 11.971], [1.622, 4.596, 11.977], [-4.832, 4.663, 11.878], [-1.592, 4.619, 11.984], [2.056, 8.242, 14.639], [6.67, 9.06, 14.484], [-0.8, 12.108, 14.5], [3.946, 12.799, 14.571], [-3.473, 15.758, 14.414], [1.177, 16.553, 14.377], [-8.074, 15.023, 14.513], [1.731, 11.048, 15.94], [6.377, 11.708, 16.104], [-0.979, 14.843, 15.978], [-2.865, 10.353, 15.991], [-3.77, 18.425, 16.035], [-5.529, 14.031, 16.019], [4.602, 7.334, 16.093], [4.351, 10.084, 18.362], [2.508, 5.631, 18.362], [1.586, 13.795, 18.362], [-0.257, 9.342, 18.362], [-1.178, 17.506, 18.362], [-3.021, 13.053, 18.362], [-5.786, 16.764, 18.362], [2.2, 8.352, 19.975], [6.808, 9.094, 19.975], [-0.564, 12.063, 19.975], [4.044, 12.805, 19.975], [-3.328, 15.774, 19.975], [1.279, 16.516, 19.975], [-7.936, 15.032, 19.975], [1.893, 11.074, 22.373], [6.501, 11.816, 22.373], [-0.871, 14.785, 22.373], [-2.714, 10.331, 22.373], [-3.636, 18.496, 22.373], [-5.478, 14.042, 22.373], [4.658, 7.362, 22.373], [4.351, 10.084, 23.986], [2.508, 5.631, 23.986], [1.586, 13.795, 23.986], [-0.257, 9.342, 23.986], [-1.178, 17.506, 23.986], [-3.021, 13.053, 23.986], [-5.786, 16.764, 23.986]]}, "notes_on_the_results": {"warnings": ["To fit the cell, the film's area is enlarged by over 5%. The metal's surface energy is that strained film's. The comparison with measurements used unstrained ones, so it doesn't test this one.", "The work to part, the contact angle and any cap on the work of adhesion are the strained film's too. A thick film or a drop would shed the strain, and its values would need a less strained cell."]}, "run_times": ["search of a film's placings with PET-MAD (138 atoms): 61 s on 16 vCPUs (AMD EPYC).", "r²SCAN+rVV10 relaxation of a slab, 5 runs (42 to 138 atoms): 103 to 657 s each on 16 vCPUs (AMD EPYC, Intel Xeon).", "r²SCAN+rVV10 levels of a slab (138 atoms): 107 s on 16 vCPUs (AMD EPYC).", "r²SCAN+rVV10 relaxation of a metal's crystal and slab, 4 runs (2 to 8 atoms): 14 to 25 s each on 16 vCPUs (AMD EPYC, Intel Xeon)."]}